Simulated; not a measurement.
{"formula": "CsAg2LaBr6", "space_group": "C2/m", "property": "Bader charges", "method": {"name": "r²SCAN+rVV10, with Bader's analysis of the density", "program": "our DFT code", "known_error": "In our tests on over 100 crystals, our DFT code's and VASP's mean charges of an element differed by 0.01 e in the median, and by about 0.3 e at most, in perchlorates, where our DFT code's match a calculation with all the electrons."}, "notes": ["A Bader charge is not an oxidation state: in a salt it's usually smaller, and in an alloy it also counts how the atoms share the space.", "Our own script averages the atoms' charges, and gives any maximum of the density on a bond between two like atoms of a non-metal or metalloid to those atoms.", "The remaining notes are on the crystal's structure and ground state.", "r²SCAN+rVV10 puts Cu's and Ag's filled d levels too high, so such a compound's gap is typically 1 to 2 eV too narrow, and can close."], "structure": {"cell": {"a": 9.367, "b": 11.117, "c": 7.102, "beta": 92.96}, "sites": [["Cs", "2a", 0, 0, 0], ["Ag", "4h", 0, 0.3677, 0.5], ["La", "2b", 0, 0.5, 0], ["Br", "4i", 0.2831, 0, 0.6836], ["Br", "8j", 0.1583, 0.3136, 0.7991]], "relaxed_in": "r²SCAN+rVV10", "starting_structure": "a calculated one from the Alexandria database"}, "values": {"mean_charges_e": {"Cs": 0.88, "Ag": 0.45, "La": 2.0, "Br": -0.63}, "mean_basin_volumes_Å3": {"Cs": 41.2, "Ag": 23.6, "La": 21.4, "Br": 39.0}}, "ground_state": {"method": "r²SCAN+rVV10", "program": "our DFT code", "energy_above_hull_meV_per_atom": 97, "magnetic_order": "none"}, "notes_on_the_results": {"notes": ["The basins leave out 7% of the cell, where the density is under 0.001 electrons per bohr³.", "The remaining notes are on the crystal's structure and ground state.", "The crystal's relaxation began in space group C2/c with 20 atoms in the primitive cell, and ended within 0.03 Å of the higher symmetry of space group C2/m."]}, "run_times": {"this_property": ["Our DFT code, r²SCAN+rVV10 single point with Bader charges (10 atoms, 120 k-points): 24 s on 16 vCPUs (Intel Xeon)."]}}